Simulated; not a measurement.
{"formula": "V6NiRu", "space_group": "Pm-3", "property": "orbital make-up of the electronic states", "method": {"name": "r²SCAN, with Löwdin's projections of the states", "program": "our DFT code", "known_error": "In our tests on 61 crystals, our DFT code and VASP agreed within 0.05 eV on a centre and 1 point on a share nine times in ten, but another choice of orbitals often changes a share by 10 to 60% of itself, and typically moves a centre by 0.1 eV, or by 0.3 for an early metal's d and 0.7 for a metal's p."}, "notes": ["Our DFT code projects the states on free atoms' orbitals, made orthogonal by Löwdin's method, and our own script averages over energy, so counts and shares are approximate.", "A shell's centre is the mean energy of the middle 80% of its filled states, over all its element's atoms, and its marks are the means around their 10% and 90% points. Its count includes its share of the bonds, so a formally empty shell has one too.", "Energies are from the Fermi level, and states are counted down to −12 eV, or −17 for V 3d. A shell may have gaps between its marks, so its centre is a mean and needn't be a level. Weight in a distant band can pull a mark far out, and the centre too.", "Densities of states are of both spins, and are converged to about 5%, except beside narrow peaks and in dips. Those at the Fermi level are averaged over about 0.1 eV, so beside a steep edge they take in its tail.", "The rest of the states lies in shells that aren't named, such as most elements' outer s, or in no orbital, as between the atoms. Most metals' empty p shells aren't projected on, so their neighbours' counts and shares take in part of that weight."], "values": {"filled_shells": {"V 3d": {"electrons_per_atom": 4.0, "centre_eV": -1.76, "lower_mark_eV": -3.9, "upper_mark_eV": -0.4}, "Ni 3d": {"electrons_per_atom": 8.7, "centre_eV": -2.65, "lower_mark_eV": -3.6, "upper_mark_eV": -1.3}, "Ru 4d": {"electrons_per_atom": 7.3, "centre_eV": -3.18, "lower_mark_eV": -4.2, "upper_mark_eV": -1.3}}, "states_at_the_fermi_level_per_eV_per_atom": 0.69, "mean_states_per_eV_per_atom_in_ranges_from_the_fermi_level": {"−1.5 to 0 eV": 1.37, "−0.3 to 0 eV": 0.94, "0 to 0.3 eV": 0.87, "0 to 1.5 eV": 1.03}, "shares_at_the_fermi_level_percent": {"V 3d": 76, "Ni 3d": 13, "Ru 4d": 3, "the rest": 8}, "states_at_the_fermi_level_per_eV_per_atom_of_its_element": {"V 3d": 0.7, "Ni 3d": 0.71, "Ru 4d": 0.16}}, "structure": {"cell": {"a": 4.694}, "sites": [["V", "6f", 0.2481, 0, 0.5], ["Ni", "1a", 0, 0, 0], ["Ru", "1b", 0.5, 0.5, 0.5]], "relaxed_in": "r²SCAN", "starting_structure": "a calculated one, made by putting other elements into a structure from the Materials Project or the Crystallography Open Database and relaxing it with the learned potential PET-OMat"}, "ground_state": {"method": "r²SCAN", "program": "our DFT code", "energy_above_hull_meV_per_atom": 24, "magnetic_order": "none"}, "notes_on_the_results": {"notes": ["Within 1.5 eV of the Fermi level the density of states, per eV and atom and averaged over about 0.1 eV, is highest (2.21) at −1.40 eV. It stays above half of that from −1.68 to −0.53 eV, which reaches beyond those 1.5 eV. Within 1.5 eV of the Fermi level it is lowest (0.59) at +1.40 eV."]}, "run_times": {"this_property": ["Our DFT code, r²SCAN single point with density of states (8 atoms, 8×8×8 k-mesh, 14×14×14 k-mesh for the density of states): 28 s on 4 vCPUs (AMD EPYC)."]}}